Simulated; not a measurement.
{"reaction": "TeMe(SMe) → TeMe + SMe", "what": "Loss of SMe from (methanethiolato)(methyl)tellurium as a radical, in the gas", "ligands": {"Me": "methyl", "SMe": "methanethiolato"}, "about": "Each species is calculated as one uncharged molecule in vacuum, in its lowest form found, whatever its form in a real solid, liquid or vapour. Molecules are chosen to fill series, and some have never been made.", "series": ["Loss of SMe from MMe(SMe) as a radical, in the gas", "Loss of X from TeMeX as a radical, in the gas", "Loss of SMe from Te(SMe)Z as a radical, in the gas"], "method": {"program": "The DFT code, in Gaussian basis sets, with all electrons and scalar relativity (X2C).", "structures": "Shapes, conformers and spins were searched with the learned potential OrbMol-v2. The lowest few of each spin were then relaxed in PBE0-D3(BJ), which also gave the harmonic vibrations. That used x2c-TZVPPall on C and H, and the energies' basis on other atoms.", "energies": "Single points on those structures, each with a search for lower electronic states, in x2c-TZVPPall (quadruple zeta from K on) with added diffuse functions, and with no counterpoise correction. Open shells are unrestricted, and so is a singlet where that lowers it. Each species has the spin that is lowest in ωB97M-V, which is the main method. ωB97M(2) is a double hybrid.", "CCSD(T)": "On restricted Hartree–Fock orbitals, in x2c-TZVPPall, plus MP2's change on going to x2c-QZVPPall with added diffuse functions. Hf to Hg instead have cc-pwCVTZ-PP and cc-pwCVQZ-PP, with core potentials. The valence is correlated, with any shells just under it, and the rest is frozen. It isn't extrapolated to a complete basis.", "thermal_terms": "An ideal gas at 1 bar, of rigid rotors with PBE0-D3(BJ)'s unscaled harmonic vibrations. The entropy of modes under about 100 cm⁻¹ is damped by Grimme's formula. Only one conformer counts, so entropies and free energies of floppy molecules are rough. All the methods share these terms, and the spin–orbit shift.", "charges_and_bond_orders": "Intrinsic charges and spin populations come from the DFT code's own form of intrinsic atomic orbitals, and bond orders are Wiberg–Mayer indices in similar orbitals.", "spin_orbit_coupling": "Its shift is that of self-consistent two-component PBE0, in a triple-zeta basis with spin–orbit core potentials on heavy atoms. A light degenerate radical has its first-order lowering instead, and a free F, Cl or Br atom has its hydride's shift plus that lowering (an atom's from the DFT code's built-in PBE atom)."}, "check_against_measurements": "This reaction counts as unchecked, as the check had too few cases like it. On 36 measured main-group bond enthalpies (nearly all to H, halogens or alkyls, and none of them to Ga or In), ωB97M-V is off by a mean of 10 kJ/mol (3.1%), and passes the marks that were set beforehand.", "check_of_the_search": "Of 139 random reactions that were searched again, with 2.5 times the effort and other random starts, 0 of 263 species and 2 of 32 saddles came out over 4 kJ/mol lower. The largest fall in a barrier was 41 kJ/mol (13%). The reaction enthalpies moved by a mean of 0.1 kJ/mol (0.04%). That leaves out 1 whose repeat hadn't ended.", "doubts": ["TeMe has a degenerate ground state, whose spin–orbit lowering (about 22 kJ/mol to first order) is treated only roughly, and may be missed in part or wholly. Every method shares that error."], "products_less_reactants": {"enthalpy_at_298_K_kJ_per_mol": {"ωB97M-V": 203.3, "PBE0-D3(BJ)": 210.4, "r²SCAN-D4": 203.8, "ωB97M(2)": 211.5, "CCSD(T)": 207.0}, "agreement": "The 5 values agree on its sign. They span 8 kJ/mol, or 4% of ωB97M-V's.", "its_parts_kJ_per_mol": {"ωB97M-V electronic energy": 240.3, "spin–orbit shift": -25.1, "PBE0-D3(BJ) zero-point energy": -13.7, "heating to 298 K": 1.8}, "PBE0-D3(BJ)_entropy_at_298_K_J_per_mol_K": 143, "ωB97M-V_Gibbs_energy_at_1_bar_kJ_per_mol": {"298 K": 161, "500 K": 130, "700 K": 100}, "D3(BJ)_dispersion's_part_of_PBE0's_value_kJ_per_mol": 10.3}, "the_broken_bond_in_PBE0-D3(BJ)": {"ligand": "SMe", "distances_Å": {"Te–S": 2.363}, "bond_order": 1.01, "relaxed_force_constant_N_per_m": 210, "ligand's_intrinsic_charge_e": -0.15, "ligand's_Bader_charge_e": -0.28, "electronic_energy_to_part_the_unrelaxed_fragments_kJ_per_mol": 248, "their_relaxation_afterwards_kJ_per_mol": {"the rest": 0, "the ligand": -1}}, "ceilings_on_the_rate": {"method": "A rough ceiling, as no path was searched: the equilibrium constant, times the rate at which the two products would rejoin if every collision of hard spheres 5 Å across did so, and at most kT/h. A barrier to rejoining, a change of spin or the need to line up makes the real rate lower, perhaps by powers of ten. It's the forward rate alone, in the high-pressure limit, so a small molecule at a reactor's pressure can be far slower, and a surface far faster. The rates aren't checked against measurements, and an error of 10 kJ/mol changes one 8-fold at 300 °C. The methods share their entropies, whose error can be tenfold too, and isn't in the spread.", "200 °C": {"log10_of_the_rate_per_s": {"ωB97M-V": -5.0, "PBE0-D3(BJ)": -5.8, "r²SCAN-D4": -5.1, "ωB97M(2)": -5.9, "CCSD(T)": -5.4}, "spread_across_methods_in_powers_of_ten": 0.9, "in_ωB97M-V": {"set_by": "the products' parting", "ΔH_kJ_per_mol": 202, "log10_of_the_prefactor_of_exp(−ΔH/RT)_per_s": 17.3}}, "300 °C": {"log10_of_the_rate_per_s": {"ωB97M-V": -1.1, "PBE0-D3(BJ)": -1.7, "r²SCAN-D4": -1.2, "ωB97M(2)": -1.9, "CCSD(T)": -1.4}, "spread_across_methods_in_powers_of_ten": 0.7, "in_ωB97M-V": {"set_by": "the products' parting", "ΔH_kJ_per_mol": 202, "log10_of_the_prefactor_of_exp(−ΔH/RT)_per_s": 17.3}}, "400 °C": {"log10_of_the_rate_per_s": {"ωB97M-V": 1.6, "PBE0-D3(BJ)": 1.1, "r²SCAN-D4": 1.6, "ωB97M(2)": 1.0, "CCSD(T)": 1.3}, "spread_across_methods_in_powers_of_ten": 0.6, "in_ωB97M-V": {"set_by": "the products' parting", "ΔH_kJ_per_mol": 201, "log10_of_the_prefactor_of_exp(−ΔH/RT)_per_s": 17.2}}}, "species": [{"species": "TeMe(SMe)", "name": "(methanethiolato)(methyl)tellurium", "formula": "C2H6STe", "spin": "singlet", "starts_relaxed": {"by the learned potential": 24, "by DFT, until clearly higher": 1}, "in_PBE0-D3(BJ)": {"bonds_to_the_centre": [{"ligand": "Me", "count": 1, "distances_Å": {"Te–C": 2.141}, "bond_order": 0.97, "relaxed_force_constant_N_per_m": 213, "ligand's_intrinsic_charge_e": -0.14}, {"ligand": "SMe", "count": 1, "distances_Å": {"Te–S": 2.363}, "bond_order": 1.01, "relaxed_force_constant_N_per_m": 210, "ligand's_intrinsic_charge_e": -0.15}], "angles_degrees": {"C–Te–S": [98]}, "centre's_charge_e": {"intrinsic": 0.29, "Bader": 0.48}, "dipole_moment_D": 1.85, "highest_filled_level_eV": -6.14, "orbital_gap_eV": 4.94, "zero_point_energy_kJ_per_mol": 198.1, "entropy_at_298_K_J_per_mol_K": 364, "strongest_harmonic_infrared_bands_[cm⁻¹,km/mol]": [[967, 14], [1456, 15], [1469, 11], [3056, 20], [3072, 9]], "atoms_Å": "Te 0.000 0.000 0.000; C -0.439 -2.092 0.123; H 0.304 -2.660 -0.430; H -0.454 -2.385 1.169; H -1.423 -2.238 -0.321; C 3.271 -0.421 -0.073; S 2.039 -0.025 1.193; H 4.240 -0.399 0.428; H 3.261 0.321 -0.869; H 3.107 -1.415 -0.485"}}, {"species": "TeMe", "name": "methyltellurium", "formula": "CH3Te", "spin": "doublet", "⟨S²⟩_in_ωB97M-V": 0.753, "starts_relaxed": {"by the learned potential": 16, "by DFT, until clearly higher": 3}, "in_PBE0-D3(BJ)": {"bonds_to_the_centre": [{"ligand": "Me", "count": 1, "distances_Å": {"Te–C": 2.135}, "bond_order": 1.03, "relaxed_force_constant_N_per_m": 219, "ligand's_intrinsic_charge_e": -0.12}], "centre's_charge_e": {"intrinsic": 0.12, "Bader": 0.19}, "centre's_intrinsic_spin_population": 1.0, "dipole_moment_D": 1.29, "highest_filled_level_eV": -5.91, "orbital_gap_eV": 2.19, "zero_point_energy_kJ_per_mol": 91.1, "entropy_at_298_K_J_per_mol_K": 263, "strongest_harmonic_infrared_bands_[cm⁻¹,km/mol]": [[441, 16], [544, 4], [1250, 7], [1456, 10], [3070, 5]], "atoms_Å": "Te 0.000 0.000 0.000; C -0.967 1.304 1.387; H -1.546 2.053 0.854; H -0.231 1.764 2.041; H -1.639 0.683 1.980"}}, {"species": "SMe", "name": "methanethiyl radical", "formula": "CH3S", "smiles": "C[S]", "spin": "doublet", "⟨S²⟩_in_ωB97M-V": 0.753}], "run_times": ["search over shapes, conformers and spins, with the learned potential OrbMol-v2, 3 runs (5 to 10 atoms): 11 to 38 s each on 4 vCPUs (AMD EPYC, Intel Xeon).", "PBE0-D3(BJ) relaxations and vibrations, in the DFT code, 3 runs (5 to 10 atoms): 32 to 132 s each on 4 vCPUs (AMD EPYC).", "single points in four functionals, with PBE0's charges and bond orders, in the DFT code, 3 runs (5 to 10 atoms): 24 to 114 s each on 4 vCPUs (AMD EPYC).", "PBE0 single points without and with spin–orbit coupling, in the DFT code, 3 runs (5 to 10 atoms): 9 to 15 s each on 4 vCPUs (AMD EPYC).", "CCSD(T) in a triple-zeta basis, and MP2 in a quadruple-zeta one, in the DFT code (10 atoms): 31 s on 16 vCPUs (AMD EPYC).", "CCSD(T) in a triple-zeta basis, and MP2 in a quadruple-zeta one, in the DFT code (5 atoms): 40 s on 8 vCPUs (AMD EPYC).", "CCSD(T) in a triple-zeta basis, and MP2 in a quadruple-zeta one, in the DFT code (5 atoms): 15 s on 4 vCPUs (AMD EPYC).", "PBE0-D3(BJ) single points of the two unrelaxed fragments, in the DFT code (5 atoms): 11 s on 4 vCPUs (AMD EPYC)."]}